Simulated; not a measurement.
{"formula": "BaIr2O6", "space_group": "P-31m", "property": "core-level shift in X-ray photoemission", "of": {"line": "Ir 4f", "reference": "iridium, in space group 225"}, "method": {"name": "r²SCAN without spin–orbit coupling, with a core electron lifted to the Fermi level on one atom in a supercell of 54 atoms, and the valence electrons relaxed (ΔSCF). Our own script subtracts the reference crystal's result", "program": "VASP 6.6.1", "known_error": "Our only tests on magnets were ten lines of Fe, Co, Ni, NiO, Co₃Sn₂S₂, CuBi₂O₄ and VN (to which r²SCAN gives moments), of which divalent Cu's lay 1.5 eV below the measured one, and the others from 0.7 below to 0.4 above, while in ionic oxides without moments most lines were about 1 eV too high."}, "notes": ["A positive shift is a higher binding energy than the reference's. The initial-state part is from the level's depth in the ground state, and the screening part is positive where the hole is screened less well than in the reference. Satellites, vibrations and surfaces are left out.", "The level's depth is from the crystal's own cell, and the screening part from two runs of the supercell with the same settings, with the hole and without. There the hole's atom is a species of its own, and the others may have softer PAW files.", "The reference was calculated at its measured structure.", "The remaining notes are on the crystal's structure and ground state.", "Without a U, r²SCAN can turn an insulating oxide or halide with moments into a metal.", "r²SCAN can give a metal moments that are too large, or that the real one lacks, and can choose the wrong order."], "caution": "Some of these results are doubtful; see the notes after them.", "structure": {"cell": {"a": 5.315, "c": 5.555}, "sites": [["Ba", "1a", 0, 0, 0], ["Ir", "2d", "1/3", "2/3", 0.5], ["O", "6k", 0.3949, 0, 0.3065]], "relaxed_in": "r²SCAN", "starting_structure": "a calculated one from the Open Quantum Materials Database"}, "values": {"binding_energy_from_the_fermi_level_eV": 61.77, "binding_energy_shift_eV": 0.97, "initial_state_part_eV": 1.08, "screening_part_eV": -0.11, "counted_from": "the Fermi level", "reference_counted_from": "the Fermi level"}, "ground_state": {"method": "r²SCAN", "program": "our DFT code", "energy_above_hull_meV_per_atom": 21, "magnetic_order": "antiferromagnetic"}, "notes_on_the_results": {"notes": ["The spins were started in the crystal's antiferromagnetic order. The reference, iridium, is calculated with no moments allowed, so any shift includes what the moments themselves do. The calculated moment on Ir, if it is real, would split the line into a multiplet. That is left out, since the level is averaged over both spins, so a spectrum's tallest peak may lie elsewhere.", "A magnetic oxide or halide that has no gap here may be a false metal, whose orbitals can rearrange throughout the supercell once the hole lowers the symmetry, and so make the hole too cheap. A cell of 18 atoms gives the same cost within 0.1 eV, which shows no sign of such a rearrangement. It doesn't tell whether the real crystal has a gap.", "The remaining notes are on the crystal's structure and ground state.", "Spin–orbit coupling takes the ground state's density of states at the Fermi level from 0.10 to 0.03 per eV per atom.", "The moments vanish in a run with spin–orbit coupling, so the magnetic order that is given may exist only without it."]}, "run_times": {"this_property": ["VASP, r²SCAN ground state with its core levels, 2 runs: 13 s (1 atom, 24×24×24 k-mesh) and 23 min (18 atoms, 500 k-points, spin-polarised) on 16 vCPUs (AMD EPYC).", "VASP, r²SCAN ΔSCF core-level binding energy from a ground state and a core-hole run, 3 runs: from 4.0 min (27 atoms, 4×4×4 k-mesh) to 18 min (54 atoms, 36 k-points, spin-polarised) on 16 vCPUs, summing to 32 min.", "Together these used 15 vCPU-hours.", "Its runs, timed or not, include those on its reference."]}}